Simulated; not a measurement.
{"formula": "KCu3S2", "space_group": "C2/m", "property": "the gap and the moments in a hybrid functional", "method": {"name": "a hybrid functional, starting from the crystal as relaxed in r²SCAN", "program": "dft", "settings": {"hybrid": "r2SCANh"}, "run_in": "r²SCANh", "as_run": ["The DFT code calculated the crystal as relaxed in r²SCAN, with no atom moved, in r²SCANh, which has 10% exact exchange at every range, with the rest of exchange and correlation from r²SCAN."], "in_general": "Bands and any moments are made self-consistent in the hybrid from the ground state's magnetic order, with atoms held and without spin–orbit coupling. The less a crystal screens, the more exact exchange it needs. In our tests against 125 nonmagnetic solids' measured gaps, HSE06 was mostly nearer where PBE0 gave under 5 eV, which averaged 0.5 too wide. PBE0 was nearer above. Beyond 6.5 eV both fell short. The DFT code gives the levels and the moments, and our own scripts find the band edges among them."}, "notes": ["The DFT code calculated the crystal as relaxed in r²SCAN, with no atom moved, in r²SCANh, which has 10% exact exchange at every range, with the rest of exchange and correlation from r²SCAN."], "values": {"band_gap_by_r²SCANh_in_eV": 1.43}, "structure": {"cell": {"a": 14.52, "b": 3.869, "c": 8.246, "beta": 113.04}, "sites": [["K", "4i", 0.1338, 0, 0.0434], ["Cu", "4i", 0.0649, 0, 0.4115], ["Cu", "4i", 0.31, 0, 0.5799], ["Cu", "4i", 0.4061, 0, 0.3614], ["S", "4i", 0.1935, 0, 0.691], ["S", "4i", 0.4774, 0, 0.7589]], "relaxed_in": "r²SCAN", "starting_structure": "a measured one from the Crystallography Open Database"}, "notes_on_the_results": {"notes": ["Band gap (r²SCANh): 1.43 eV, indirect, from the zone-boundary point k = (1, 0, −0.5) to Γ. The least direct gap is 1.51 eV, at Γ. r²SCAN's own gap is 0.77 eV, and its least direct gap is 0.85 eV. Here k is in the reciprocal axes of the conventional cell."]}, "run_times": {"this_calculation": ["r²SCANh single point (12 atoms, 80 k-points): 42 s on 16 vCPUs (Intel Xeon).", "r²SCANh single point with band energies (12 atoms, 80 k-points, bands at 3 k-points): 35 s on 16 vCPUs (AMD EPYC).", "Together these used 21 vCPU-minutes."]}}